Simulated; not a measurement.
{"formula": "ScWO4", "space_group": "Cmmm", "property": "electric field gradients and quadrupole couplings", "method": {"name": "r²SCAN+U (U = 3 eV on W)", "program": "dft", "known_error": "In our tests on 74 crystals, none a known magnet or with a U, 83 quadrupole couplings lay typically 10% from the measured ones, but small ones can be far off, and in four salts with nearly degenerate d orbitals Fe's Mössbauer splittings were mostly 1.6 to 3 times too large."}, "notes": ["The gradients are for atoms at rest. Vzz is the tensor's principal value of largest size. A coupling is the size of eQVzz/h, for the isotope's tabulated quadrupole moment Q (Stone, IAEA, INDC(NDS)-0833, 2021). A site's number counts its element's sites in the structure's order.", "Spin–orbit coupling is left out, which can move the gradients at and beside W. In our tests it moved some heavy elements' by next to nothing, and Bi's in Bi₂Se₃ by over half.", "We haven't compared a gradient at W with measurement, so the known error doesn't cover it.", "The gradients are those of the magnetic state, whose order, uneven filling of the orbitals or slight distortion can give a site a gradient or an asymmetry that the structure's symmetry forbids. Where it makes a site's atoms differ, the largest is given. An NQR line leaves out the hyperfine field of that order, which would split it.", "The remaining notes are on the crystal's structure and ground state.", "The gap in r²SCAN+U may be too narrow, but a U on Mo or W can also open a gap in a crystal that is really a metal.", "The magnetic orders were compared without spin–orbit coupling, which is strong on W, and can change which is lowest.", "r²SCAN+U can choose the wrong magnetic order, or give one to a crystal that really has none.", "A U can give moments to a compound with one d electron that really has none, as it does the metal SrVO₃, and VO₂, whose ions really pair."], "caution": "Some of these results are doubtful; see the notes after them.", "structure": {"cell": {"a": 6.546, "b": 6.709, "c": 3.197}, "sites": [["Sc", "2a", 0, 0, 0], ["W", "2c", 0.5, 0, 0.5], ["O", "4h", 0.2096, 0, 0.5], ["O", "4i", 0, 0.3135, 0]], "relaxed_in": "r²SCAN+U (U = 3 eV on W)", "starting_structure": "a calculated one, made by putting other elements into a structure from the Materials Project or the Crystallography Open Database and relaxing it with the learned potential PET-OMat"}, "values": {"sites": {"Sc": {"Vzz_1e21_V_per_m2": 2.02, "asymmetry": 0.1, "Vzz_axis": "along a", "isotope": "45Sc", "quadrupole_coupling_size_MHz": 10.7, "highest_NQR_line_MHz": 2.3}, "W": {"Vzz_1e21_V_per_m2": 18.4, "asymmetry": 0.01}, "O1": {"Vzz_1e21_V_per_m2": 1.21, "asymmetry": 0.54, "isotope": "17O", "quadrupole_coupling_size_MHz": 0.747, "highest_NQR_line_MHz": 0.213}, "O2": {"Vzz_1e21_V_per_m2": 3.43, "asymmetry": 0.82, "isotope": "17O", "quadrupole_coupling_size_MHz": 2.12, "highest_NQR_line_MHz": 0.579}}}, "ground_state": {"method": "r²SCAN+U", "program": "dft", "energy_above_hull_meV_per_atom": 0, "magnetic_order": "antiferromagnetic"}, "notes_on_the_results": {"notes": ["Where the asymmetry is near 1, Vzz's sign and axis say little.", "The remaining notes are on the crystal's structure and ground state.", "The electrons with a U may settle in several states, and this is the lowest that a search found in this cell.", "A U works against bonds between atoms of Mo or W, and favours moments in their place: in our tests with r²SCAN, it removed the pairs of MoO₂'s measured structure, and took the real La₂Mo₂O₇ from 9 to 67 meV per atom above the hull. Here such atoms have moments and lie near enough to bond, so those moments, the structure and any gap may be false, and the crystal may seem more stable than it is."]}, "run_times": {"this_property": ["r²SCAN+U single point with electric field gradients (24 atoms, 128 k-points, spin-polarised): 16 s on 16 vCPUs (AMD EPYC)."]}}